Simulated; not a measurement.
{"formula": "FeRu3", "space_group": "Pmmn", "property": "Mössbauer parameters", "of": {"nucleus": "99Ru"}, "method": {"name": "r²SCAN", "program": "dft", "known_error": "In our tests its isomer shifts missed 11 measured ones by 0.06 mm/s on average, of a range of 1.9."}, "notes": ["The parameters are for atoms at rest. Velocities are for the γ ray of 89.4 keV. The coupling is eQVzz, for the excited level's tabulated quadrupole moment Q of +231 mb (Stone, IAEA, INDC(NDS)-0833, 2021). A site's number counts its element's sites in the structure's order.", "The hyperfine field rests on the calculated magnetic order, leaves out its orbital and dipolar parts, which can be as large, and isn't given as a value. In our tests on two oxides, with parallel spins, it was 0.9 and 2.9 times the measured one.", "The isomer shift is against Ru metal, from the density at the nucleus by a straight line that is fitted to the measured shifts of 11 sites. Four of those are complex ions, which we calculated in salts of our own choice. We haven't compared this nucleus's calculated couplings with measured ones.", "The gradients are those of the magnetic state, whose order, uneven filling of the orbitals or slight distortion can give a site a gradient or an asymmetry that the structure's symmetry forbids.", "Where the asymmetry is near 1, the signs and Vzz's axis say little.", "The remaining notes are on the crystal's structure and ground state.", "r²SCAN puts the magnetic metals Cr, Fe and Co too low in energy beside many of their compounds, so one that has been made can seem unstable, most of all where that element is among its competing phases.", "r²SCAN can give a metal moments that are too large, or that the real one lacks, and can choose the wrong order."], "values": {"sites": {"Ru1": {"isomer_shift_mm_per_s": 0.03, "quadrupole_coupling_mm_per_s": 0.1, "Vzz_1e21_V_per_m2": 1.33, "asymmetry": 0.83, "Vzz_axis": "along c", "contact_hyperfine_field_T": null}, "Ru2": {"isomer_shift_mm_per_s": 0.03, "quadrupole_coupling_mm_per_s": 0.11, "Vzz_1e21_V_per_m2": 1.46, "asymmetry": 0.04, "Vzz_axis": "at 55° to its shortest bond (to Fe)", "contact_hyperfine_field_T": null}}, "mean_isomer_shift_mm_per_s": 0.03}, "structure": {"origin_choice": 2, "cell": {"a": 4.241, "b": 5.342, "c": 4.631}, "sites": [["Fe", "2a", 0.25, 0.25, 0.1616], ["Ru", "2b", 0.25, 0.75, 0.1585], ["Ru", "4e", 0.25, 0.5022, 0.6665]], "relaxed_in": "r²SCAN", "starting_structure": "a calculated one from the Alexandria database"}, "ground_state": {"method": "r²SCAN", "program": "dft", "energy_above_hull_meV_per_atom": 85, "magnetic_order": "antiferromagnetic"}, "notes_on_the_results": {"notes": ["At Ru1 the calculation gives a contact hyperfine field of size 10.6 T.", "At Ru2, a coarser mesh of k-points changes the quadrupole coupling by 0.01 mm/s.", "At Ru2 the calculation gives a contact hyperfine field of size 1.6 T.", "By Löwdin's projections, Ru1's d orbitals hold 7.25 electrons, and dxy + dx²−y² − (dxz + dyz)/2 − dz² is +0.07, with z along the axis of Vzz; Ru2's d orbitals hold 7.27 electrons, and dxy + dx²−y² − (dxz + dyz)/2 − dz² is −0.02, with z along the axis of Vzz. These counts move charge from anions to cations, so they compare only between sites with like neighbours, and to about 0.03 electron. A positive imbalance makes Vzz more positive, but uneven p orbitals, which aren't counted, often outweigh it."]}, "run_times": {"this_property": ["r²SCAN single point with electric field gradients, 2 runs (16 atoms, spin-polarised): 26 s (432 k-points) and 40 s (880 k-points) on 16 vCPUs (AMD EPYC).", "r²SCAN single point (16 atoms, 432 k-points, spin-polarised): 40 s on 16 vCPUs (AMD EPYC).", "Together these used 28 vCPU-minutes."]}}